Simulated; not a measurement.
{"series": "A free film of polar orthorhombic (Pca2₁) Hf0.5Zr0.5O2 with (101) faces, 8 layers of cations thick, at its crystal's own lattice, with n × (O replaced by NH) on each face of the cell", "what_changes": "the number n", "about": "These values are gathered from the members' own records, and the series may have further members that aren't given here. A pair of members is compared in the methods that have both. The methods disagree on it if two put it in opposite orders, each by more than any stated margin, and it's otherwise too close to tell if one is within that margin. Signs are counted likewise. A percentage is null where the mean size is within the margin. Agreement between methods doesn't show that they're right.", "quantities": [{"quantity": "the film's energy over the compound's usual crystal, against free NH3 and H2O at 0 K, in meV per cation", "methods_and_checks": ["Single points, in VASP unless another code is named, on r²SCAN+rVV10 structures that the learned potential PET-MAD searched, at 0 K with static nuclei. One-shot HSE06 is HSE06's energy and levels on r²SCAN+rVV10's orbitals, without self-consistency. It hasn't been checked against measurements. A search with twice the effort, from another seed, found a lower form, by over 0.02 J/m², in 3 of 34 films with an ending or moved ions that keep their phase. The largest gain was 0.09 J/m², or 8% of their mean surface energy. The records give the forms so found, but a film with no such start may have missed as much."], "members": [{"member": "n = 1", "note": "A film that we count as having left this phase is 0.14 J/m² lower in r²SCAN+rVV10. Its faces have over 11 μC/cm² of uncancelled charge. Any faces with which it leaves its phase are passed over, so its faces needn't be those that it has at other thicknesses. The bare film that its change counts from is only metastable, 0.21 J/m² over one that has left the phase, in r²SCAN+rVV10.", "r²SCAN+rVV10": 794.5, "r²SCAN": 741.7, "PBEsol": 688.5, "LDA": 740.0, "one-shot HSE06": 698.2, "HSE06": 696.5}, {"member": "n = 3", "note": "A film that we count as having left this phase is 0.14 J/m² lower in r²SCAN+rVV10. Its faces have over 11 μC/cm² of uncancelled charge. Any faces with which it leaves its phase are passed over, so its faces needn't be those that it has at other thicknesses. The bare film that its change counts from is only metastable, 0.21 J/m² over one that has left the phase, in r²SCAN+rVV10.", "r²SCAN+rVV10": 1029.6, "r²SCAN": 977.6, "PBEsol": 905.0, "LDA": 972.8, "one-shot HSE06": 907.6, "HSE06": 906.0}], "agreement": {"margin": 3.0, "all methods": {"on_each_member's_sign": {"agree": 2, "disagree": 0}, "on_each_pair's_order": {"agree": 1, "disagree": 0}}, "r²SCAN against r²SCAN+rVV10": {"on_each_member's_sign": {"agree": 2, "disagree": 0}, "on_each_pair's_order": {"agree": 1, "disagree": 0}, "mean_difference": -52.4, "mean_absolute_difference_as_percent_of_the_mean_size": 5.7, "mean_absolute_difference_in_changes_between_members_as_percent_of_their_mean_size": 0.3}, "PBEsol against r²SCAN+rVV10": {"on_each_member's_sign": {"agree": 2, "disagree": 0}, "on_each_pair's_order": {"agree": 1, "disagree": 0}, "mean_difference": -115.0, "mean_absolute_difference_as_percent_of_the_mean_size": 12.6, "mean_absolute_difference_in_changes_between_members_as_percent_of_their_mean_size": 7.9}, "LDA against r²SCAN+rVV10": {"on_each_member's_sign": {"agree": 2, "disagree": 0}, "on_each_pair's_order": {"agree": 1, "disagree": 0}, "mean_difference": -55.6, "mean_absolute_difference_as_percent_of_the_mean_size": 6.1, "mean_absolute_difference_in_changes_between_members_as_percent_of_their_mean_size": 1.0}, "one-shot HSE06 against r²SCAN+rVV10": {"on_each_member's_sign": {"agree": 2, "disagree": 0}, "on_each_pair's_order": {"agree": 1, "disagree": 0}, "mean_difference": -109.0, "mean_absolute_difference_as_percent_of_the_mean_size": 12.0, "mean_absolute_difference_in_changes_between_members_as_percent_of_their_mean_size": 10.9}, "HSE06 against r²SCAN+rVV10": {"on_each_member's_sign": {"agree": 2, "disagree": 0}, "on_each_pair's_order": {"agree": 1, "disagree": 0}, "mean_difference": -111.0, "mean_absolute_difference_as_percent_of_the_mean_size": 12.1, "mean_absolute_difference_in_changes_between_members_as_percent_of_their_mean_size": 10.9}}}, {"quantity": "the film's gap, in eV", "methods_and_checks": ["Single points, in VASP unless another code is named, on r²SCAN+rVV10 structures that the learned potential PET-MAD searched, at 0 K with static nuclei. One-shot HSE06 is HSE06's energy and levels on r²SCAN+rVV10's orbitals, without self-consistency. The crystals' ionisation energies in HSE06, one-shot or self-consistent, against 9 from photoemission on oxides and GaN: 7% off on average (our mark is 10%), and 3 are too large in size; the changes between them are 71% off (mark 50%), and 24 of 27 go the right way. This missed our marks. A search with twice the effort, from another seed, found a lower form, by over 0.02 J/m², in 3 of 34 films with an ending or moved ions that keep their phase. The largest gain was 0.09 J/m², or 8% of their mean surface energy. The records give the forms so found, but a film with no such start may have missed as much. With hydrogen on the faces, the levels depend on which of several nearly tied arrangements is lowest. In 33 of our first 94 watered films with several forms, those within 0.1 eV of each other differed by over 0.5 eV in the vacuum's step, and by up to 1.9 eV, or 30% of an ionisation energy. One-shot gaps are wider than self-consistent ones by 10% in TiO2, 32% in CeO2, and within 5% of them in our other compounds that had both."], "members": [{"member": "n = 1", "note": "A film that we count as having left this phase is 0.14 J/m² lower in r²SCAN+rVV10. Its faces have over 11 μC/cm² of uncancelled charge. Any faces with which it leaves its phase are passed over, so its faces needn't be those that it has at other thicknesses. The bare film that its change counts from is only metastable, 0.21 J/m² over one that has left the phase, in r²SCAN+rVV10.", "r²SCAN+rVV10": 2.94, "one-shot HSE06": 4.04, "HSE06": 3.86}, {"member": "n = 3", "note": "A film that we count as having left this phase is 0.14 J/m² lower in r²SCAN+rVV10. Its faces have over 11 μC/cm² of uncancelled charge. Any faces with which it leaves its phase are passed over, so its faces needn't be those that it has at other thicknesses. The bare film that its change counts from is only metastable, 0.21 J/m² over one that has left the phase, in r²SCAN+rVV10.", "r²SCAN+rVV10": 2.53, "one-shot HSE06": 3.62, "HSE06": 3.32}], "agreement": {"margin": 0.05, "all methods": {"on_each_member's_sign": {"agree": 2, "disagree": 0}, "on_each_pair's_order": {"agree": 1, "disagree": 0}}, "one-shot HSE06 against r²SCAN+rVV10": {"on_each_member's_sign": {"agree": 2, "disagree": 0}, "on_each_pair's_order": {"agree": 1, "disagree": 0}, "mean_difference": 1.1, "mean_absolute_difference_as_percent_of_the_mean_size": 40.0, "mean_absolute_difference_in_changes_between_members_as_percent_of_their_mean_size": 2.4}, "HSE06 against r²SCAN+rVV10": {"on_each_member's_sign": {"agree": 2, "disagree": 0}, "on_each_pair's_order": {"agree": 1, "disagree": 0}, "mean_difference": 0.855, "mean_absolute_difference_as_percent_of_the_mean_size": 31.3, "mean_absolute_difference_in_changes_between_members_as_percent_of_their_mean_size": 31.7}}}, {"quantity": "the energy of the change from the bare film, against free NH3 and H2O at 0 K, in eV for each (O replaced by NH)", "methods_and_checks": ["Single points, in VASP unless another code is named, on r²SCAN+rVV10 structures that the learned potential PET-MAD searched, at 0 K with static nuclei. One-shot HSE06 is HSE06's energy and levels on r²SCAN+rVV10's orbitals, without self-consistency. It hasn't been checked against measurements. A search with twice the effort, from another seed, found a lower form, by over 0.02 J/m², in 3 of 34 films with an ending or moved ions that keep their phase. The largest gain was 0.09 J/m², or 8% of their mean surface energy. The records give the forms so found, but a film with no such start may have missed as much."], "members": [{"member": "n = 1", "note": "A film that we count as having left this phase is 0.14 J/m² lower in r²SCAN+rVV10. Its faces have over 11 μC/cm² of uncancelled charge. Any faces with which it leaves its phase are passed over, so its faces needn't be those that it has at other thicknesses. The bare film that its change counts from is only metastable, 0.21 J/m² over one that has left the phase, in r²SCAN+rVV10.", "r²SCAN+rVV10": 0.977, "r²SCAN": 1.015, "PBEsol": 0.859, "LDA": 0.851, "one-shot HSE06": 0.915, "HSE06": 0.915}, {"member": "n = 3", "note": "A film that we count as having left this phase is 0.14 J/m² lower in r²SCAN+rVV10. Its faces have over 11 μC/cm² of uncancelled charge. Any faces with which it leaves its phase are passed over, so its faces needn't be those that it has at other thicknesses. The bare film that its change counts from is only metastable, 0.21 J/m² over one that has left the phase, in r²SCAN+rVV10.", "r²SCAN+rVV10": 0.953, "r²SCAN": 0.968, "PBEsol": 0.864, "LDA": 0.904, "one-shot HSE06": 0.863, "HSE06": 0.864}], "agreement": {"margin": 0.03, "all methods": {"on_each_member's_sign": {"agree": 2, "disagree": 0}, "on_each_pair's_order": {"agree": 0, "disagree": 1}}, "r²SCAN against r²SCAN+rVV10": {"on_each_member's_sign": {"agree": 2, "disagree": 0}, "on_each_pair's_order": {"agree": 0, "disagree": 0, "too_close_to_tell": 1}, "mean_difference": 0.0265, "mean_absolute_difference_as_percent_of_the_mean_size": 2.7, "mean_absolute_difference_in_changes_between_members_as_percent_of_their_mean_size": null}, "PBEsol against r²SCAN+rVV10": {"on_each_member's_sign": {"agree": 2, "disagree": 0}, "on_each_pair's_order": {"agree": 0, "disagree": 0, "too_close_to_tell": 1}, "mean_difference": -0.103, "mean_absolute_difference_as_percent_of_the_mean_size": 10.7, "mean_absolute_difference_in_changes_between_members_as_percent_of_their_mean_size": null}, "LDA against r²SCAN+rVV10": {"on_each_member's_sign": {"agree": 2, "disagree": 0}, "on_each_pair's_order": {"agree": 0, "disagree": 0, "too_close_to_tell": 1}, "mean_difference": -0.0875, "mean_absolute_difference_as_percent_of_the_mean_size": 9.1, "mean_absolute_difference_in_changes_between_members_as_percent_of_their_mean_size": null}, "one-shot HSE06 against r²SCAN+rVV10": {"on_each_member's_sign": {"agree": 2, "disagree": 0}, "on_each_pair's_order": {"agree": 0, "disagree": 0, "too_close_to_tell": 1}, "mean_difference": -0.076, "mean_absolute_difference_as_percent_of_the_mean_size": 7.9, "mean_absolute_difference_in_changes_between_members_as_percent_of_their_mean_size": null}, "HSE06 against r²SCAN+rVV10": {"on_each_member's_sign": {"agree": 2, "disagree": 0}, "on_each_pair's_order": {"agree": 0, "disagree": 0, "too_close_to_tell": 1}, "mean_difference": -0.0755, "mean_absolute_difference_as_percent_of_the_mean_size": 7.8, "mean_absolute_difference_in_changes_between_members_as_percent_of_their_mean_size": null}}}, {"quantity": "the vacuum's level beside the polarisation's negative face, over that beside its positive one, in eV", "methods_and_checks": ["Single points, in VASP unless another code is named, on r²SCAN+rVV10 structures that the learned potential PET-MAD searched, at 0 K with static nuclei. One-shot HSE06 is HSE06's energy and levels on r²SCAN+rVV10's orbitals, without self-consistency. It hasn't been checked against measurements. A search with twice the effort, from another seed, found a lower form, by over 0.02 J/m², in 3 of 34 films with an ending or moved ions that keep their phase. The largest gain was 0.09 J/m², or 8% of their mean surface energy. The records give the forms so found, but a film with no such start may have missed as much. With hydrogen on the faces, the levels depend on which of several nearly tied arrangements is lowest. In 33 of our first 94 watered films with several forms, those within 0.1 eV of each other differed by over 0.5 eV in the vacuum's step, and by up to 1.9 eV, or 30% of an ionisation energy."], "members": [{"member": "n = 1", "note": "A film that we count as having left this phase is 0.14 J/m² lower in r²SCAN+rVV10. Its faces have over 11 μC/cm² of uncancelled charge. Any faces with which it leaves its phase are passed over, so its faces needn't be those that it has at other thicknesses. The bare film that its change counts from is only metastable, 0.21 J/m² over one that has left the phase, in r²SCAN+rVV10.", "r²SCAN+rVV10": 1.6, "r²SCAN": 1.61, "PBEsol": 1.5, "LDA": 1.52}, {"member": "n = 3", "note": "A film that we count as having left this phase is 0.14 J/m² lower in r²SCAN+rVV10. Its faces have over 11 μC/cm² of uncancelled charge. Any faces with which it leaves its phase are passed over, so its faces needn't be those that it has at other thicknesses. The bare film that its change counts from is only metastable, 0.21 J/m² over one that has left the phase, in r²SCAN+rVV10.", "r²SCAN+rVV10": 1.78, "r²SCAN": 1.79, "PBEsol": 1.6, "LDA": 1.57}], "agreement": {"margin": 0.05, "all methods": {"on_each_member's_sign": {"agree": 2, "disagree": 0}, "on_each_pair's_order": {"agree": 0, "disagree": 0, "too_close_to_tell": 1}}, "r²SCAN against r²SCAN+rVV10": {"on_each_member's_sign": {"agree": 2, "disagree": 0}, "on_each_pair's_order": {"agree": 1, "disagree": 0}, "mean_difference": 0.01, "mean_absolute_difference_as_percent_of_the_mean_size": 0.6, "mean_absolute_difference_in_changes_between_members_as_percent_of_their_mean_size": 0.0}, "PBEsol against r²SCAN+rVV10": {"on_each_member's_sign": {"agree": 2, "disagree": 0}, "on_each_pair's_order": {"agree": 1, "disagree": 0}, "mean_difference": -0.14, "mean_absolute_difference_as_percent_of_the_mean_size": 8.3, "mean_absolute_difference_in_changes_between_members_as_percent_of_their_mean_size": 44.4}, "LDA against r²SCAN+rVV10": {"on_each_member's_sign": {"agree": 2, "disagree": 0}, "on_each_pair's_order": {"agree": 0, "disagree": 0, "too_close_to_tell": 1}, "mean_difference": -0.145, "mean_absolute_difference_as_percent_of_the_mean_size": 8.6, "mean_absolute_difference_in_changes_between_members_as_percent_of_their_mean_size": 72.2}}}, {"quantity": "the polar shift in the film's middle, as a percentage of the crystal's", "methods_and_checks": ["Single points, in VASP unless another code is named, on r²SCAN+rVV10 structures that the learned potential PET-MAD searched, at 0 K with static nuclei. One-shot HSE06 is HSE06's energy and levels on r²SCAN+rVV10's orbitals, without self-consistency. It hasn't been checked against measurements. A search with twice the effort, from another seed, found a lower form, by over 0.02 J/m², in 3 of 34 films with an ending or moved ions that keep their phase. The largest gain was 0.09 J/m², or 8% of their mean surface energy. The records give the forms so found, but a film with no such start may have missed as much. With hydrogen on the faces, the levels depend on which of several nearly tied arrangements is lowest. In 33 of our first 94 watered films with several forms, those within 0.1 eV of each other differed by over 0.5 eV in the vacuum's step, and by up to 1.9 eV, or 30% of an ionisation energy."], "members": [{"member": "n = 1", "note": "A film that we count as having left this phase is 0.14 J/m² lower in r²SCAN+rVV10. Its faces have over 11 μC/cm² of uncancelled charge. Any faces with which it leaves its phase are passed over, so its faces needn't be those that it has at other thicknesses. The bare film that its change counts from is only metastable, 0.21 J/m² over one that has left the phase, in r²SCAN+rVV10.", "r²SCAN+rVV10": 59.0}, {"member": "n = 3", "note": "A film that we count as having left this phase is 0.14 J/m² lower in r²SCAN+rVV10. Its faces have over 11 μC/cm² of uncancelled charge. Any faces with which it leaves its phase are passed over, so its faces needn't be those that it has at other thicknesses. The bare film that its change counts from is only metastable, 0.21 J/m² over one that has left the phase, in r²SCAN+rVV10.", "r²SCAN+rVV10": 52.0}]}]}